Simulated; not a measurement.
{"formula": "LaMg9Al2", "space_group": "I4_1/amd", "property": "optical response and colour of a metal", "method": {"name": "r²SCAN", "program": "dft", "known_error": "In our tests on 21 metals, its reflectance near 633 nm missed the measured one by 4 percentage points in the median, but by 19 to 28 in copper, TiN and AuAl₂, and in an earlier test by 38 in VN."}, "notes": ["The spectrum is that of independent particles, without local fields or spin–orbit coupling. The free electrons' damping isn't calculated, but taken as 0.1 eV. The transitions between bands are smeared by 0.1 eV, and their lifetimes, which would smooth peaks and dips, are left out.", "A reflectance is a flat surface's at normal incidence, and the colour is that of its mirror reflection in daylight. They and ε are means over polarisations. The film is free-standing and has that mean ε, and the sunlight is AM1.5G. The sphere is far smaller than the wavelength, and a value for a range is a mean over photon energy.", "r²SCAN misplaces the f levels of La, so the transitions from or to them are unreliable.", "The lowest plasmon is taken as the first energy at which ε₁ rises through zero with an ε₂ under 2, or under 5 if that zero is sharp. The strongest peak of energy loss can lie far higher. Over 8 eV ε₁ often grazes zero, so the plasmon can be many eV wide, and another zero could have counted. Its energy hasn't been tested against measurement."], "structure": {"origin_choice": 2, "cell": {"a": 11.997, "c": 7.695}, "sites": [["La", "4a", 0, 0.75, 0.125], ["Mg", "4b", 0, 0.25, 0.375], ["Mg", "32i", 0.1223, 0.0494, 0.1811], ["Al", "8d", 0, 0, 0.5]], "relaxed_in": "r²SCAN", "starting_structure": "a calculated one from the Alexandria database"}, "values": {"unscreened_plasma_energy_of_free_electrons_eV": 2.88, "least_unscreened_plasma_energy_over_polarisations_eV": 2.72, "polarisation_of_plasmon_and_onset": "along c", "lowest_plasmon_eV": 11.31, "interband_onset_eV": null, "reflectance_percent": {"450 nm": 73, "550 nm": 75, "633 nm": 74, "650 nm": 74}, "permittivity_at_633_nm": {"ε1": -20, "ε2": 27}, "interband_ε2": {"0.5 eV": 96, "0.75 eV": 82, "1 eV": 64, "1.25 eV": 53, "1.5 eV": 45, "2 eV": 25, "3 eV": 10, "5 eV": 1.8}, "plasmonic_quality_−ε1/ε2_at_633_nm": 0.75, "colour_CIELAB": {"L*": 89, "a*": -1, "b*": 1, "C*": 2}, "sunlight_absorbed_by_an_opaque_piece_percent": 26, "daylight_through_a_10_nm_film_percent": 17, "width_of_hyperbolic_range_eV": 0.0, "absorption_of_a_small_sphere_in_water_um2_per_um3": {"400 to 700 nm": 11, "700 to 1350 nm": 2.8}, "mean_interband_ε2_from_800_to_2500_nm": 66}, "ground_state": {"method": "r²SCAN", "program": "dft", "energy_above_hull_meV_per_atom": 61, "magnetic_order": "none"}, "notes_on_the_results": {"notes": ["The free electrons' plasma energy is 2.88 eV (2.7 across c and 3.2 along c). The plasmon is given for light polarised along c, where the crystal conducts best. With the transitions between bands, the lowest plasmon lies at 11.31 eV, where that polarisation's ε₁ rises through zero and ε₂, with the free electrons' part, is 0.08.", "For light polarised along c, the ε₂ of the transitions between bands is already over 1 at 0.3 eV, the lowest energy that is looked at, so no onset is given. A clear window, in which it stays under 1 just above the plasmon, is looked for only where the plasmon lies under 5 eV.", "The absorption of a small sphere of it in water has no strong, clear peak between 0.5 and 5 eV, but rises to 163 μm² per μm³ by 5 eV. The sphere's plasmon needs ε₁ near −3.5 and a small ε₂.", "From 0.54 eV to 0.68 eV, ε₁ is negative for one polarisation and positive for another. But to count as hyperbolic it has to be larger in size than ε₂ in both, and no such range is 0.05 eV wide. Within that stretch it comes nearest at 0.60 eV, where ε is 2.7 + 98i across c and −19 + 81i along c."]}, "run_times": {"this_property": ["r²SCAN single point with independent-particle optics (24 atoms, 108 k-points, 54-point k-mesh for the optics, 287 bands, k·p interpolation between the k-points): 78 s on 16 vCPUs (Intel Xeon)."]}}